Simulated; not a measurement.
{"formula": "CH3LiO3", "space_group": "Pna2_1", "property": "lattice thermal conductivity", "of": {"temperature_K": 600}, "method": {"name": "the phonons' Boltzmann equation with three-phonon, four-phonon and isotope scattering, and wave-like tunnelling between branches, on forces from r²SCAN+rVV10", "program": "The DFT code, phono3py 4.13 and FourPhonon 1.3, with our own scripts for the force constants", "known_error": "In our tests near 300 K, some in PBEsol, crystals that were too anharmonic for this method or had imaginary modes came out at 0.3 to 4 times the measured value."}, "notes": ["The crystal is taken as perfectly ordered, and any mixing of its elements on one kind of site, as in a solid solution, would usually lower the conductivity, and greatly if their masses differ widely.", "An element's sites are numbered in the order in which the structure lists them.", "Wavevectors q are in the reciprocal axes of the conventional cell.", "The remaining notes are on the crystal's structure and ground state.", "The gap in r²SCAN+rVV10 is typically 20 to 30% too narrow, by our tests."], "caution": "Some of these results are doubtful; see the notes after them.", "structure": {"cell": {"a": 9.917, "b": 6.206, "c": 4.759}, "sites": [["Li", "4a", 0.0515, 0.114, 0], ["H", "4a", 0.0196, 0.5197, 0.3843], ["H", "4a", 0.1275, 0.6038, 0.6046], ["H", "4a", 0.2087, 0.6482, 0.1068], ["C", "4a", 0.2008, 0.1083, 0.4821], ["O", "4a", 0.0301, 0.6055, 0.5561], ["O", "4a", 0.0917, 0.0815, 0.6115], ["O", "4a", 0.2142, 0.0943, 0.2199]], "relaxed_in": "r²SCAN+rVV10", "starting_structure": "a calculated one from the Materials Project"}, "values": {"conductivity_W_per_m_K": null}, "ground_state": {"method": "r²SCAN+rVV10", "program": "dft", "energy_above_hull_meV_per_atom": 68, "magnetic_order": "none"}, "notes_on_the_results": {"notes": ["The conductivity isn't settled, since the calculation gives its phonons a mean width of 66.1% of their frequencies, counting none as over 100%, which is too wide for the method, whose limit is 8%. That width may be the method's error, since the crystal has stiff bonds, with phonons up to 3494 cm⁻¹, and where such bonds swing, as in a molecular ion, this method can overstate four-phonon scattering. Without four-phonon scattering, whose calculated rates are unsure once they are so high, the mean width would be 6.5%. The fitted force constants give no imaginary phonon.", "Much of the heat would pass by tunnelling between modes, which this method overestimates in a crystal of weakly bound layers, chains or molecules. The solution itself came to 2.61 W/(m K), as a mean over directions. That and the figures below may be far off, and count as no values. In our tests, crystals that were too anharmonic mostly came out at 0.4 to 0.9 times their measured conductivities, but CuI at 4 times. The force constants were fitted to the forces in 70 randomly displaced supercells, with Born charges found by perturbation theory with r²SCAN.", "By direction, the solution came to 3.53 W/(m K) along a, 0.81 along b and 3.49 along c. The lowest isn't settled, since much of it is tunnelling between modes, which this method overestimates across weakly bound layers or chains. The middle principal value, 3.49, may be too high, since 97% of it is tunnelling between modes, which this method overestimates across weakly bound chains or molecules.", "The heat capacity is 3.13 MJ/(m³ K). In displacements as large as classical thermal motion's, the cubic forces are 24% of the harmonic ones. The strongest bonds set that figure, which says little of a loosely held atom. Over all the modes, most of which carry little heat, the phonons' widths are on average 66.1% of their frequencies, and would be 6.5% without four-phonon scattering. Four-phonon collisions make 84% of the scattering of those that carry the heat.", "Half of the heat is carried by phonons below 59 cm⁻¹, and nine tenths below 679, in a spectrum that reaches 3494 and whose widest gap runs from 1701 to 2962. Half is carried by free paths of over 0.29 nm, in modes that hold 0.98% of the heat capacity. Half is carried by phonons that are faster than 2.3 km/s, and half by those that live longer than 0.13 ps. These medians follow whichever modes still carry the heat, so more scattering can raise them.", "By frequency, in steps of 100 cm⁻¹ from zero, the shares of the heat are 65, 6, 4, 1, 5, 5, 4 and 5%, with 4% above 800. By branch, counted from the lowest at each wavevector, the first 6 carry 15, 24, 5, 13, 5 and 1%, and the other 90 together 36%.", "These are the 8 modes with the largest shares of the heat on this mesh of 147 wavevectors, each with its number of equivalent wavevectors, its frequency, speed and lifetime, and their joint share: branch 2 at q = (0, 0, 1/7), ×2, 32 cm⁻¹, 2.9 km/s, 1.2 ps, 6.9%; branch 2 at q = (0, 1/7, 1/7), ×4, 35 cm⁻¹, 2.9 km/s, 0.78 ps, 6.7%; branch 4 at q = (0, 0, 1/7), ×2, 59 cm⁻¹, 5.5 km/s, 0.30 ps, 5.9%; branch 4 at q = (0, 1/7, 1/7), ×4, 60 cm⁻¹, 5.1 km/s, 0.13 ps, 3.6%; branch 2 at q = (0, 1/7, 0), ×2, 14 cm⁻¹, 1.9 km/s, 1.8 ps, 2.7%; branch 1 at q = (0, 2/7, 1/7), ×4, 41 cm⁻¹, 2.5 km/s, 0.44 ps, 2.3%; branch 5 at q = (1/3, 0, 0), ×2, 59 cm⁻¹, 4.1 km/s, 0.15 ps, 2.0%; branch 2 at q = (1/3, 1/7, 1/7), ×8, 38 cm⁻¹, 2.3 km/s, 0.18 ps, 1.9%. The modes nearest Γ also stand for the longer waves that the mesh misses, so their shares, and those of the lowest frequencies, depend on the mesh. The four-phonon rates are sampled at random, so the lifetime and share of a mode that is scattered mostly that way can be far off.", "It would be 25% higher without four-phonon scattering, the same with one isotope of each element, and the same by relaxation times, which treat every collision as resisting the flow. Tunnelling between modes gives 98% of it, or 2.6 W/(m K), which is left out of the shares of the heat above. In grains of 100 nm, whose walls scatter every phonon, it is 2.61 W/(m K), or 100% as much. That includes 2.6 W/(m K) of tunnelling, which was calculated again with the walls' scattering added to the modes' widths. Of the heat in those grains, tunnelling aside, half is carried below 59 cm⁻¹ and nine tenths below 679, and the lowest three branches carry 44%. Tunnelling isn't calculated again for the mean values without four-phonon scattering and with one isotope of each element, but is held at 2.6 W/(m K).", "By the fitted force constants, the lowest optical mode at Γ is 46 cm⁻¹, moving the atoms mostly along b, with 77% of its kinetic energy on O (38% on O2 and 33% on O1) and 14% on Li; and the lowest mode of the waves that double the cell, at q = (1/2, 0, 0), is 29 cm⁻¹, moving the atoms mostly along b, with 71% of its kinetic energy on O (28% on O2 and 26% on O1), 14% on C and 11% on Li. Under 40 cm⁻¹ the fit can be off by tens of cm⁻¹, and can hide a weak instability. A mode can be low because its atoms are heavy, so these shares needn't show which atom is held most loosely.", "At 600 K its phonons are strongly damped. Heat then also shifts their frequencies, which is left out, and can change the value by a third or more. The widths and the four-phonon share may be too high, and the conductivity too low, since the crystal has stiff bonds, with phonons up to 3494 cm⁻¹, and where such bonds swing, as in a molecular ion, this method can overstate four-phonon scattering. Hydrogen's zero-point motion is large, and its effect on the force constants is left out. In our test, r²SCAN gave LiH 1.5 times its measured conductivity, and NaH 3 times a pressed pellet's.", "In its harmonic spectrum, by frozen waves, a mode at Γ or on the zone's boundary is too soft, beside the calculation's noise, to be sure of its frequency or that it's real."]}, "run_times": {"this_property": ["Drawing of randomly displaced supercells: 4 s on 4 vCPUs (AMD EPYC).", "r²SCAN+rVV10 single point, 74 runs: from 7 s (160 atoms, 2 k-points) to 17 s (160 atoms, 6 k-points) on 16 vCPUs (AMD EPYC), summing to 13 min.", "r²SCAN DFPT permittivity and Born charges with their ground state (32 atoms, 36 k-points, further k-points of its own for the field's response): 11 s on 16 vCPUs (AMD EPYC).", "phono3py and FourPhonon, phonon Boltzmann transport with three-phonon scattering and randomly sampled four-phonon processes, after a fit of force constants to given forces (32 atoms, 147 three-phonon q-points): 15 min on 16 vCPUs (AMD EPYC).", "Together these used 7.5 vCPU-hours."]}}